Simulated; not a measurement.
{"formula": "K2AgMgF6", "space_group": "P4/mmm", "property": "altermagnetism and spin splitting", "method": {"name": "r²SCAN", "program": "dft", "known_error": "Its classing of a given order agreed with a second analysis for all 137 antiferromagnets in our tests, so it is as sure as the calculated order and structure."}, "notes": ["These values belong to the calculated collinear order, which may well not be the real one, and another order would have others.", "In the calculated order, spins are opposed in all of the Ag–Ag pairs at 4.10 Å and in none at 5.80 Å. The real crystal's pattern can be another.", "The remaining notes are on the crystal's structure and ground state.", "r²SCAN can choose the wrong magnetic order, or give one to a crystal that really has none."], "caution": "The crystal's structure or ground state is in some doubt; see the notes after the results.", "structure": {"cell": {"a": 4.104, "c": 8.66}, "sites": [["K", "2g", 0, 0, 0.2718], ["Ag", "1c", 0.5, 0.5, 0], ["Mg", "1d", 0.5, 0.5, 0.5], ["F", "2e", 0, 0.5, 0.5], ["F", "2f", 0, 0.5, 0], ["F", "2h", 0.5, 0.5, 0.2754]], "relaxed_in": "r²SCAN", "starting_structure": "a calculated one, made by putting other elements into a structure from the Materials Project or the Crystallography Open Database and relaxing it with the learned potential PET-OMat"}, "values": {"is_altermagnet": false, "largest_spin_moment_within_a_sphere_μB": 0.29}, "ground_state": {"method": "r²SCAN", "program": "dft", "energy_above_hull_meV_per_atom": 29, "magnetic_order": "antiferromagnetic"}, "notes_on_the_results": {"notes": ["It isn't an altermagnet, since a translation takes one spin's atoms to the other's, which makes the two spins' bands the same at every k-point. None of the orders that were searched is one.", "The remaining notes are on the crystal's structure and ground state.", "In r²SCAN, a gap as narrow as this crystal's is often half the real one, or less."]}}